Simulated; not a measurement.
{"formula": "Cs3BiF6", "space_group": "P2_1/c", "property": "band gap", "method": {"name": "HSE06, without phonons or spin–orbit coupling, but for the values that name the coupling", "program": "dft", "known_error": "In our tests on 56 compounds of Tl, Pb or Bi, HSE06 without spin–orbit coupling missed the measured gap by 0.5 eV on average, and was usually too wide."}, "notes": ["HSE06's band edges were sought on its k-mesh, at points where the ground state's bands lie at or near their edges, and where its own levels pointed to a narrower gap. So a place that symmetry doesn't fix is usually taken from those bands, and is only rough.", "The change that spin–orbit coupling makes to the gap is from HSE06 made self-consistent with it.", "In our tests on 16 gaps under 4 eV, HSE06 with the coupling was 0.2 eV narrower than measured on average, and it can be 1 eV narrower in an ionic crystal.", "Coordinates of k are in the reciprocal axes of the conventional cell."], "caution": "The crystal's structure or ground state is in some doubt; see the notes after the results.", "structure": {"cell": {"a": 6.961, "b": 7.217, "c": 12.049, "beta": 125.02}, "sites": [["Cs", "2a", 0, 0, 0], ["Cs", "4e", 0.2322, 0.0459, 0.7477], ["Bi", "2d", 0.5, 0, 0.5], ["F", "4e", 0.1938, 0.1771, 0.4554], ["F", "4e", 0.2631, 0.7464, 0.4331], ["F", "4e", 0.3884, 0.0522, 0.2847]], "relaxed_in": "r²SCAN", "starting_structure": "a calculated one from the Open Quantum Materials Database"}, "values": {"band_gap_eV": 6.31, "gap_type": "indirect", "valence_top_at": "zone-boundary point k = (0.5, 0, 0)", "conduction_bottom_at": "near k = (0.17, 0.28, −0.17)", "least_direct_gap_eV": 6.37, "least_direct_gap_at": "zone-boundary point k = (0, 0.5, 0.5)", "band_gap_with_spin_orbit_eV": 5.4, "gap_type_with_spin_orbit": "direct, or nearly so", "least_direct_gap_with_spin_orbit_eV": 5.4}, "ground_state": {"method": "r²SCAN", "program": "dft", "energy_above_hull_meV_per_atom": 7, "band_gap_eV": 5.44, "band_gap_with_spin_orbit_eV": 4.52, "magnetic_order": "none"}, "notes_on_the_results": {"notes": ["The remaining notes are on the crystal's structure and ground state.", "The crystal lies 7 meV per atom above another structure of this formula, one built by analogy with a form of Cs₃BiCl₆, in space group C2/c."]}, "run_times": {"this_property": ["HSE06 single point with band energies, 2 runs (20 atoms): 25 s (8 k-points, bands at 3 k-points) and 26 s (12 k-points, bands at 9 k-points) on 16 vCPUs (Intel Xeon).", "HSE06+SOC single point with band energies (20 atoms, 8 k-points, bands at 3 k-points): 2.4 min on 32 vCPUs (Intel Xeon).", "Together these used 90 vCPU-minutes."]}}